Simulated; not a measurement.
{"formula": "PmPuO4", "space_group": "R-3m", "property": "relaxed structure and formation energy", "method": {"name": "r²SCAN+U (U = 1 eV on Pu)", "program": "our DFT code", "known_error": "On 18 oxides and halides of Np and Pu in our tests, each left out of the fit of its elements' energies, it missed measured formation enthalpies by 0.04 eV per atom on average, but, partly against estimated enthalpies, it put some halides 0.05 to 0.27 too low."}, "notes": ["A learned potential took the relaxation's first steps, and DFT finished it. No distortion of lower symmetry was looked for, except any that an order of spins or orbitals brings, so the crystal may be unstable against one.", "The values with spin–orbit coupling rest on a further run, with no atom moved and the spins started along c. All the others leave it out.", "The hull is built from a list of measured and predicted phases of these elements, in the same method. Most of those were relaxed by a learned potential and then loosely by DFT, which in a few left the potential's cell as it was.", "The energies of the metals with a U, and of O₂, F₂ and Cl₂, each have a shift that is fitted to measured formation enthalpies.", "The density takes Pm's mass number as 145.", "The density takes Pu's mass number as 244.", "A label such as O1 counts that element's sites, in the structure's order.", "The formation energy is relative to double hcp Pm, Pu's fitted energy and O₂'s fitted energy.", "Our list of phases has no other structure of this formula, so none was compared.", "Pm is calculated as trivalent, with its 4f electrons held in the core, so their moment and levels are left out. Its PAW file is pslibrary's, regenerated with an added f projector that was set by agreement with VASP.", "Holding 4f in the core leaves false steps in formation energy from one lanthanide to the next. In our tests against measurement, and relative to La₂O₃, the sesquioxides in plain r²SCAN are bound too weakly by 0.4 eV for each Pr, 0.25 for Nd and 0.1 for Sm, and too strongly by up to 0.1 for Tb to Er and 0.2 for Tm. Gd's and Lu's, with 4f in the valence, are 0.15 and 0.2 too weak on that scale. The steps are smaller in alloys. The energy above the hull mostly cancels these steps. A frozen 4f shell overstates the lanthanides' contraction. In our r²SCAN tests against measured cells, insulators' volumes were typically 2% too large with Pr or Nd and 1 to 2% too small with Dy to Tm, against 0.5% too large with Y, La or Lu.", "The moments on plutonium are the spins alone, without the orbital moment, which opposes the spin and is usually as large or larger. The real moments on plutonium, and their order, may be quite different, or they may vanish.", "The formation energy isn't corrected for spin–orbit coupling.", "In our tests on NpO₂ and PuO₂, the gap in r²SCAN+U was 0.9 to 1.4 eV too narrow (against the measured gaps in McCleskey et al., J. Appl. Phys. 113, 013515, 2013).", "With spin–orbit coupling a gap in r²SCAN+U is usually too narrow, so it needn't be nearer the real one than the gap without.", "Its values with spin–orbit coupling are our DFT code's without it, plus the changes that VASP finds in r²SCAN+U, since our DFT code can't add it with our PAW files that hold 4f electrons in the core.", "r²SCAN+U can choose the wrong magnetic order, or give one to a crystal that really has none."], "caution": "Some of these results are doubtful; see the notes after them.", "values": {"formation_energy_eV_per_atom": -3.48, "energy_above_hull_meV_per_atom": 0, "band_gap_eV": 1.35, "gap_is_direct": false, "least_direct_gap_eV": 1.56, "density_g_per_cm3": 9.47, "volume_Å3_per_atom": 13.24, "magnetic_order_without_4f_moments": "ferromagnetic", "kind_of_order_is_decided_in_this_method": true, "net_moment_without_4f_moments_μB_per_formula_unit": 3.0, "band_gap_with_spin_orbit_eV": 1.18, "dimensions_of_bonding": 3, "is_polar": false, "nearest_neighbours_Å": {"Pu–O": 2.12, "Pm–O": 2.42}, "neighbours": {"Pm": "8 O (6 at 2.42 and 2 at 2.44 Å) [PmO₈ cube]", "Pu": "8 O (2 at 2.12 and 6 at 2.32 Å) [PuO₈ cube]", "O1": "3 Pu at 2.32 Å and 1 Pm at 2.44 Å", "O2": "1 Pu at 2.12 Å and 3 Pm at 2.42 Å"}, "shortest_distances_of_other_pairs_Å": {"Pm–Pu": 3.78, "Pm–Pm": 3.88, "Pu–Pu": 3.88}, "lowest_mixture_of_other_formulas": [{"formula": "PmPu3O8", "space_group": "Cmmm", "share_of_atoms": 0.667, "formation_energy_eV_per_atom": -3.545, "structure_is_by_analogy": true}, {"formula": "Pm2O2(O2)", "space_group": "C2/m", "share_of_atoms": 0.333, "formation_energy_eV_per_atom": -3.216, "structure_is_by_analogy": true}], "energy_above_that_mixture_meV_per_atom": -45}, "structure": {"cell": {"a": 3.882, "c": 18.265}, "sites": [["Pm", "3a", 0, 0, 0], ["Pu", "3b", 0, 0, 0.5], ["O", "6c", 0, 0, 0.1336], ["O", "6c", 0, 0, 0.3839]], "relaxed_in": "r²SCAN+U (U = 1 eV on Pu)", "before_relaxation": {"source": "a calculated one from the Alexandria database", "space_group": "R-3m", "cell": {"a": 3.882, "c": 18.422}, "sites": [["Pm", "3a", 0, 0, 0], ["Pu", "3b", 0, 0, 0.5], ["O", "6c", 0, 0, 0.1339], ["O", "6c", 0, 0, 0.3838]]}}, "notes_on_the_results": {"notes": ["Through its 8 O, Pm shares edges with 6 Pm and 6 Pu. Through its 8 O, Pu shares edges with 6 Pm and 6 Pu.", "The relaxed crystal is itself among the listed phases, one from Alexandria.", "Promethium and plutonium have no stable isotopes, so this crystal is radioactive.", "Occupations of the f shells' natural orbitals, out of 1 for each spin, with U = 1 eV on Pu: Pu, majority 0.99 × 2, 0.98, 0.40, 0.23, 0.21 × 2 and minority 0.22, 0.14, 0.12 × 2, 0.05 × 2, 0.04. These 5f orbitals are found without spin–orbit coupling, which would mix them, so the real states are combinations of them.", "The electrons with a U may settle in several states, and this is the lowest that a search found in this cell.", "The band gap is indirect, from Γ to a point near k = (0.33, 0.28, 0.27). Both edges of the gap belong to the majority spin. The least direct gap within one spin lies at the zone-boundary point k = (0, 0.5, 1). Here k is in the reciprocal axes of the conventional cell.", "In VASP's r²SCAN+U, the gap with spin–orbit coupling is 1.24 eV, against 1.40 eV without it. Its band edges weren't searched for again with spin–orbit coupling, so its gap with that may be too wide. VASP's runs for spin–orbit coupling didn't start from its filling of the orbitals, and with a U they may have ended in others."]}, "run_times": {"relaxation_and_ground_state": ["The learned potential PET-OMat, first guess at the structure, which DFT may not use (6 atoms): 7 s on 4 vCPUs (Intel Xeon).", "Our DFT code, r²SCAN+U single point, 16 runs: from 6 s (6 atoms, 108 k-points, light settings) to 38 s (12 atoms, 100 k-points, spin-polarised, light settings) on 4 vCPUs (Intel Xeon), summing to 4.9 min.", "Our DFT code, r²SCAN+U single point, 3 runs (24 atoms, 64 k-points, spin-polarised, light settings): 12 to 23 s each on 16 vCPUs, summing to 51 s.", "Our DFT code, r²SCAN+U search for the lowest filling of the orbitals, 2 runs (6 atoms, 32 k-points, spin-polarised, light settings): 6 to 13 s each on 4 vCPUs (Intel Xeon).", "Our DFT code, r²SCAN+U relaxation (6 atoms, 108 k-points, spin-polarised, 8 steps): 41 s on 4 vCPUs (Intel Xeon).", "Our DFT code, r²SCAN+U single point with band energies, 3 runs (6 atoms, 512 k-points, spin-polarised): from 29 s (bands at 23 k-points) to 31 s (bands at 99 k-points) on 4 vCPUs (Intel Xeon), summing to 90 s."]}}